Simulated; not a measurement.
{"formula": "YbAtF", "space_group": "P4/nmm", "property": "refractive index and optical absorption", "method": {"name": "r²SCAN with spin–orbit coupling, by independent particles, with the shift that would give HSE06's gap without the coupling, and without excitons, local fields or phonons", "program": "dft"}, "notes": ["Optical spectrum by independent particles, in the DFT code with r²SCAN and spin–orbit coupling, on the structure that r²SCAN+rVV10 relaxed, without excitons, local fields or phonons. Each transition is smeared by 0.1 eV, which limits how well an onset is placed.", "The remaining notes are on the crystal's structure and ground state.", "Nearly all the compounds of At from which the hull is built are copies of like elements' compounds, so a missing competing phase is likelier than usual.", "r²SCAN puts ytterbium's filled 4f states too high, so the real gap may be much wider than r²SCAN's.", "With spin–orbit coupling a gap in r²SCAN+rVV10 is usually too narrow, so it needn't be nearer the real one than the gap without."], "caution": "Some of these results are doubtful; see the notes after them.", "values": {"refractive_index_at_589_nm": null, "onset_of_direct_absorption_at_1_per_μm_eV": null}, "structure": {"origin_choice": 2, "cell": {"a": 4.045, "c": 9.276}, "sites": [["Yb", "2c", 0.25, 0.25, 0.1385], ["At", "2c", 0.25, 0.25, 0.6772], ["F", "2a", 0.75, 0.25, 0]], "relaxed_in": "r²SCAN+rVV10", "starting_structure": "a guess, made by putting other elements into another crystal's structure, with its cell estimated from like compounds, by learned potentials and a fit to DFT's volumes"}, "ground_state": {"method": "r²SCAN+rVV10", "program": "dft", "energy_above_hull_meV_per_atom": 0, "magnetic_order": "none"}, "notes_on_the_results": {"notes": ["Since the unshifted direct gap with the coupling is so narrow, none of the figures in these notes is given as a value.", "Every transition is moved up by 2.08 eV, which without the coupling would make the least direct gap 2.66 eV, as in HSE06. The coupling narrows r²SCAN's least direct gap by 0.51 eV, to 0.06 eV, which the shift makes 2.14 eV. It narrows r²SCAN's band gap by 0.48 eV, and the same change turns the 2.63 eV in HSE06 into 2.14 eV.", "Averaged over polarisations, absorption reaches 1 per μm (10⁴ cm⁻¹) at 2.19 eV, which is 0.05 eV above the band gap of 2.14 eV, and 10 per μm at 3.37 eV. At 589 nm (2.10 eV) there is none.", "The polarisations' onsets lie close together: their spread, from where one reaches 1 per μm to where all do, is 0.02 eV.", "Up to 9 eV, the mean ε₂, smoothed by 0.1 eV, has peaks of 2.2 at 3.7 eV, 2.0 at 5.0 eV, 6.2 at 7.4 eV and 8.4 at 8.5 eV.", "With the ions held, the mean permittivity is 4.47 in the static limit, for a long-wave index of 2.11 and a birefringence of 0.131. At 589 nm the mean refractive index is 2.27 (2.32 across c and 2.15 along c), with a birefringence of 0.173. The mean index rises by 0.0592 from 656 to 486 nm, for an Abbe number of 21.4, which doesn't count, since the crystal absorbs at or near those wavelengths.", "Sunlight (AM1.5G) offers 11.6 mA/cm² above the band gap of 2.14 eV, of which a film 500 nm thick on a mirror, with no reflection at its front, absorbs 9.8. With only the radiative loss of a perfect absorber with that gap, the film's efficiency would be 16.6%.", "Without the coupling, by the same functional and shift, absorption would reach 1 per μm at 3.22 eV, which is 0.59 eV above its band gap of 2.63 eV; the spread between polarisations would be 0.10 eV; the index at 589 nm would be 2.13; the film's efficiency would be 4.4%.", "Local fields would lower the index and the absorption most for light polarised perpendicular to its layers. The shift exceeds the unshifted direct gap with the coupling, so the strength of the absorption near the edge is uncertain. With the coupling the unshifted direct gap is under 0.15 eV. In this sum one k-point at so narrow a gap stands for its whole cell of the mesh, or is missed, so the absorption near the edge and the permittivity can be out several times over. r²SCAN misplaces the f levels of Yb, so the transitions from or to them are unreliable.", "The remaining notes are on the crystal's structure and ground state.", "One compound that might be among its lowest competing phases, Yb₆At₁₃ (structure by analogy, space group P-1, with 38 atoms in its primitive cell), went uncalculated, so the energy above the hull may be too low.", "r²SCAN binds trivalent Yb too weakly, by about 0.6 eV for each Yb atom beyond its usual error, and divalent YbCl₂ by 0.4, in our tests against measurement. Spin–orbit coupling, left out unless a result names it, is strong in At. In our r²SCAN tests it raised four astatides' formation energies by 0.2 eV per At atom, lowered KAtF₄'s by as much, and narrowed the astatides' gaps by up to 0.9 eV.", "Spin–orbit coupling takes the ground state's density of states at the Fermi level from 0.00 to 1.47 per eV per atom."], "on_the_method": {"known_error": "Our tests don't cover a spectrum that fails its checks."}}, "run_times": {"this_property": ["r²SCAN single point, 2 runs (6 atoms): 5 s (64 k-points) and 21 s (256 k-points) on 4 vCPUs.", "r²SCAN single point with band energies, 2 runs (6 atoms, 144 k-points): 11 s (bands at 102 k-points) and 19 s (bands at 16 k-points) on 4 vCPUs.", "HSE06 single point with band energies (6 atoms, 147 k-points, bands at 6 k-points): 1.9 min on 16 vCPUs (Intel Xeon).", "r²SCAN+SOC single point with band energies (6 atoms, 100 k-points, with a search for the band edges over many further k-points): 2.1 min on 16 vCPUs (Intel Xeon).", "r²SCAN+SOC ground state and band symmetries (6 atoms, 144 k-points): 36 s on 16 vCPUs (Intel Xeon).", "r²SCAN+SOC single point with independent-particle optics (6 atoms, 216 k-points, 13,824-point k-mesh for the optics, 78 empty bands): 35 min on 32 vCPUs (Intel Xeon).", "r²SCAN single point with independent-particle optics (6 atoms, 216 k-points, 13,824-point k-mesh for the optics, 39 empty bands): 2.5 min on 16 vCPUs (Intel Xeon).", "r²SCAN single point with independent-particle optics (6 atoms, 216 k-points, 39 empty bands, k·p interpolation between the k-points): 2.6 min on 4 vCPUs (Intel Xeon).", "Together these used 21 vCPU-hours."]}}